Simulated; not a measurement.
{"formula": "BaHf2O5", "space_group": "C2/m", "property": "point defect", "of": {"defect": "Nb on Hf's site", "site": ["Hf", "4i", 0.462, 0, 0.2918]}, "method": {"name": "HSE06 supercell at one k-point, with the atoms held where r²SCAN left them after a search in PBEsol, and corrected for its size", "program": "VASP 6.6.1, with our DFT code for the band gap and the permittivities, and pydefect 0.10.1 for the correction"}, "notes": ["Where Nb has a partly filled d or f shell, its levels are less sure, since its structures and spins come from semilocal functionals, and a hybrid too can misplace such a shell.", "Only the nearest neighbours are listed, so longer bonds may be left out.", "The remaining notes are on the crystal's structure and ground state.", "The gap in r²SCAN is typically 20 to 30% too narrow, by our tests."], "caution": "Some of these results are doubtful; see the notes after them.", "structure": {"cell": {"a": 18.239, "b": 4.098, "c": 9.808, "beta": 102.3}, "sites": [["Ba", "2a", 0, 0, 0], ["Ba", "4i", 0.1484, 0, 0.4995], ["Hf", "4i", 0.2919, 0, 0.1292], ["Hf", "4i", 0.3421, 0, 0.8177], ["Hf", "4i", 0.462, 0, 0.2918], ["O", "2d", 0, 0.5, 0.5], ["O", "4i", 0.0379, 0, 0.7226], ["O", "4i", 0.1765, 0, 0.1612], ["O", "4i", 0.2371, 0, 0.8993], ["O", "4i", 0.297, 0, 0.6213], ["O", "4i", 0.3501, 0, 0.3193], ["O", "4i", 0.3872, 0, 0.0605], ["O", "4i", 0.4489, 0, 0.8077]], "relaxed_in": "r²SCAN", "starting_structure": "a guess, made by putting other elements into another crystal's structure, and relaxing or resizing it with learned potentials"}, "values": {"host_band_gap_eV": 5.11, "stable_charges": [1, 0, -1], "further_charges_may_be_stable": true, "transition_levels": [{"charges": "+1/0", "above_valence_band_eV": 3.64, "below_conduction_band_eV": 1.47}, {"charges": "0/-1", "above_valence_band_eV": 4.51, "below_conduction_band_eV": 0.6}]}, "ground_state": {"method": "r²SCAN", "program": "our DFT code", "energy_above_hull_meV_per_atom": 93, "magnetic_order": "none"}, "notes_on_the_results": {"notes": ["Charges from +1 to −3 were calculated, in a supercell of 72 atoms whose images lie 9.8 Å apart. There, at one mean-value k-point, away from Γ, VASP relaxed 20 defect structures with PBEsol, and then, with r²SCAN, the best at each charge that the defect held. A relaxation stops, often at its first step in the second functional, once it is predicted to gain under 4 meV more in the first or 8 meV in the second, and that gain is counted. One that runs out of steps may have up to 50 meV left. The size correction (after Kumagai and Oba) uses a static permittivity of 19 to 35 by axis. Of three sites it is on the one that is lowest at a charge of +1, by 0.05 and 0.63 eV in PBEsol. Its other charges were started only there, and on another site its levels may differ.", "VASP then ran HSE06 on four of the defect's structures and on the perfect cell, with the atoms held. Those are the states that were stable in r²SCAN or might become so, with any other spin that lay lowest in PBEsol but that neither of the two could hold, and the hybrid hasn't tested any other charge. The valence-band top is the perfect cell's highest level, moved by r²SCAN's step from its k-point to the true top, and the gap of 5.1 eV is HSE06's by our DFT code. These values leave out spin–orbit coupling, which hardly changes the ground state's gap.", "A charge of −3 isn't counted, since its last carriers are probably the band's own, which only so small a cell holds near the defect.", "As the Fermi level rises through the gap, the defect's charge seems to go from +1 to 0, then −1, then −3. (+1/0) lies 3.64 eV above the valence-band top and 1.47 eV below the conduction-band bottom. (0/−1) lies 4.51 eV above the valence-band top and 0.60 eV below the conduction-band bottom. (−1/−3) isn't settled: at a charge of −2, its hole might trap itself in so polar a crystal, and no distortion that would trap it was calculated. Whatever that state's energy, the charges −1 and −3 cross 4.99 eV above the valence-band top and 0.12 eV below the conduction-band bottom. The charge of −1 may not be stable at all, since the state at a charge of −2 may lie lower.", "Counting from the valence-band top, the study from r²SCAN's energies, in the same gap, has (+1/0) at 3.72 eV; (0/−1) at 4.45 eV.", "At a charge of +1, it has 6 O at 1.91 to 2.47 Å, where Hf had 6 O at 2.01 to 2.39 Å. At a charge of 0, with one unpaired electron and 83% of the atoms' spin on one Nb, it has 6 O at 2.00 to 2.34 Å, where Hf had 6 O at 2.01 to 2.39 Å. At a charge of −1, it has 6 O at 2.01 to 2.27 Å, where Hf had 6 O at 2.01 to 2.39 Å, and lies 0.3 Å off the site. At a charge of −3, it has 6 O at 2.02 to 2.24 Å, where Hf had 6 O at 2.01 to 2.39 Å, and lies 0.3 Å off the site.", "HSE06 often makes so wide a gap too narrow, by a few tenths of an eV or, in the widest, by over 2 eV, so levels may lie further from one edge or both than is given, and one just inside the true gap may be missed."], "on_the_method": {"known_error": "Twenty donors' levels were 0.13 eV from measured ones on average, but the eight deeper than 0.1 eV were 0.3 off and the worst 1.2."}}, "run_times": {"this_property": ["Our DFT code, r²SCAN single point (24 atoms, 24 k-points): 13 s on 4 vCPUs (AMD EPYC).", "Our DFT code, HSE06 single point with band energies (24 atoms, 25 k-points, bands at 2 k-points): 3.7 min on 16 vCPUs (Intel Xeon).", "Our DFT code, r²SCAN single point with band energies (24 atoms, 60 k-points, bands at 4 k-points): 11 s on 16 vCPUs (AMD EPYC).", "Our DFT code, r²SCAN DFPT Γ-point phonons, permittivity and Born charges with their ground state (24 atoms, 24 k-points, further k-points of its own for the field's response): 95 s on 16 vCPUs (AMD EPYC).", "pydefect, finite-size charge corrections, 23 runs: 2 to 3 s each on 4 vCPUs (AMD EPYC), summing to 59 s.", "Its runs, timed or not, include those on the perfect crystal, and the semilocal search for the defect's structures."]}}